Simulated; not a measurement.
{"formula": "Ca7Pd2Au2", "space_group": "Imm2", "property": "Mössbauer parameters", "of": {"nucleus": "197Au"}, "method": {"name": "r²SCAN", "program": "dft", "known_error": "Those of linear gold(I) were 11 to 38% too small, and those of square-planar gold(III) up to 1.9 mm/s off, most of all where the measured one is near zero."}, "notes": ["Spin–orbit coupling is left out, which can move the gradients at and beside Au. In our tests it moved some heavy elements' by next to nothing, and Bi's in Bi₂Se₃ by over half.", "The line was fitted to shifts from −1.47 to +2.45 mm/s, so one outside that range may be further off."], "caution": "Some of these results are doubtful; see the notes after them.", "values": {"sites": {"Au1": {"isomer_shift_mm_per_s": null, "quadrupole_splitting_mm_per_s": 0.33, "Vzz_1e21_V_per_m2": 2.9, "asymmetry": 0.66, "Vzz_axis": "along a"}, "Au2": {"isomer_shift_mm_per_s": null, "quadrupole_splitting_mm_per_s": -0.29, "Vzz_1e21_V_per_m2": -2.72, "asymmetry": 0.29, "Vzz_axis": "along a"}}}, "structure": {"cell": {"a": 4.178, "b": 15.376, "c": 9.5}, "sites": [["Ca", "2a", 0, 0, 0], ["Ca", "4d", 0, 0.1157, 0.4067], ["Ca", "4d", 0, 0.3149, 0.617], ["Ca", "4d", 0, 0.3632, 0.2397], ["Pd", "4d", 0, 0.237, 0.9169], ["Au", "2a", 0, 0, 0.6709], ["Au", "2b", 0, 0.5, 0.7343]], "relaxed_in": "r²SCAN", "starting_structure": "a calculated one from the Alexandria database"}, "ground_state": {"method": "r²SCAN", "program": "dft", "energy_above_hull_meV_per_atom": 19, "magnetic_order": "none"}, "notes_on_the_results": {"notes": ["The parameters are for atoms at rest. Velocities are for the γ ray of 77.3 keV. The splitting has the sign of eQVzz, for the ground level's tabulated quadrupole moment Q of +547 mb (Stone, IAEA, INDC(NDS)-0833, 2021). A site's number counts its element's sites in the structure's order.", "At Au1 the isomer shift comes out as +8.12 mm/s.", "At Au1, a coarser mesh of k-points changes the quadrupole splitting by 0.02 mm/s.", "At Au2 the isomer shift comes out as +7.50 mm/s.", "By Löwdin's projections in the DFT code, Au1's d orbitals hold 9.71 electrons, and dxy + dx²−y² − (dxz + dyz)/2 − dz² is −0.02, with z along the axis of Vzz; Au2's d orbitals hold 9.70 electrons, and dxy + dx²−y² − (dxz + dyz)/2 − dz² is −0.01, with z along the axis of Vzz. These counts move charge from anions to cations, so they compare only between sites with like neighbours, and to about 0.03 electron. A positive imbalance makes Vzz more positive, but uneven p orbitals, which aren't counted, often outweigh it.", "The isomer shift is against a source in Pt, from the density at the nucleus by a straight line that is fitted to the measured shifts of 12 sites. It misses those by nearly a fifth of their range, so the shift isn't given as a value."]}, "run_times": {"this_property": ["r²SCAN single point with electric field gradients (11 atoms, 675 k-points): 3.9 min on 4 vCPUs (Intel Xeon).", "r²SCAN single point with electric field gradients on a coarser k-mesh as a check (11 atoms, 288 k-points): 83 s on 4 vCPUs (Intel Xeon).", "r²SCAN single point (11 atoms, 288 k-points): 61 s on 4 vCPUs (AMD EPYC).", "Together these used 25 vCPU-minutes."]}}